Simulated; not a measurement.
{"formula": "AuCl3", "space_group": "P2_1/c", "property": "electric field gradients and quadrupole couplings", "method": {"name": "r²SCAN+rVV10", "program": "dft", "known_error": "These runs use's own PAW data, which differ from the ground state's."}, "notes": ["The gradients are for atoms at rest. Vzz is the tensor's principal value of largest size. A coupling is the size of eQVzz/h, for the isotope's tabulated quadrupole moment Q (Stone, IAEA, INDC(NDS)-0833, 2021). A site's number counts its element's sites in the structure's order.", "Spin–orbit coupling is left out, which can move the gradients at and beside Au. In our tests it moved some heavy elements' by next to nothing, and Bi's in Bi₂Se₃ by over half."], "caution": "Some of these results are doubtful; see the notes after them.", "structure": {"cell": {"a": 6.447, "b": 10.945, "c": 6.273, "beta": 112.12}, "sites": [["Au", "4e", 0.0301, 0.0881, 0.239], ["Cl", "4e", 0.2112, 0.661, 0.1058], ["Cl", "4e", 0.2645, 0.0042, 0.0661], ["Cl", "4e", 0.3222, 0.1709, 0.53]], "relaxed_in": "r²SCAN+rVV10", "starting_structure": "a measured one from the Crystallography Open Database"}, "values": {"sites": {"Au": {"Vzz_1e21_V_per_m2": -6.4, "asymmetry": 0.9, "Vzz_axis": "at 89° to its shortest bond (to Cl)", "isotope": "197Au", "quadrupole_coupling_size_MHz": 84.7, "highest_NQR_line_MHz": 47.7}, "Cl1": {"Vzz_1e21_V_per_m2": 33.4, "asymmetry": 0.05, "isotope": "35Cl", "quadrupole_coupling_size_MHz": 66.0, "highest_NQR_line_MHz": 33.0}, "Cl2": {"Vzz_1e21_V_per_m2": -24.0, "asymmetry": 0.33, "isotope": "35Cl", "quadrupole_coupling_size_MHz": 47.4, "highest_NQR_line_MHz": 24.1}, "Cl3": {"Vzz_1e21_V_per_m2": 35.2, "asymmetry": 0.02, "isotope": "35Cl", "quadrupole_coupling_size_MHz": 69.6, "highest_NQR_line_MHz": 34.8}}}, "ground_state": {"method": "r²SCAN+rVV10", "program": "dft", "energy_above_hull_meV_per_atom": 0, "magnetic_order": "none"}, "notes_on_the_results": {"notes": ["By Löwdin's projections in the DFT code, Au's d orbitals hold 9.24 electrons, and dxy + dx²−y² − (dxz + dyz)/2 − dz² is −0.60, with z along the axis of Vzz. These counts move charge from anions to cations, so they compare only between sites with like neighbours, and to about 0.03 electron. A positive imbalance makes Vzz more positive, but uneven p orbitals, which aren't counted, often outweigh it.", "The gradient at Au is less sure than the known error says. Those of linear gold(I) were 11 to 38% too small, and those of square-planar gold(III) up to 1.9 mm/s off, most of all where the measured one is near zero.", "Where the asymmetry is near 1, Vzz's sign and axis say little.", "The remaining notes are on the crystal's structure and ground state.", "In our tests on crystals of molecules, so narrow a gap in r²SCAN+rVV10 was typically 25 to 40% narrower than HSE06's."]}, "run_times": {"this_property": ["r²SCAN+rVV10 single point with electric field gradients (16 atoms, 96 k-points): 48 s on 4 vCPUs (Intel Xeon).", "r²SCAN+rVV10 single point (16 atoms, 96 k-points): 17 s on 16 vCPUs (AMD EPYC).", "Together these used 7.7 vCPU-minutes."]}}